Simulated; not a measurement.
{"formula": "Bi2Ga4O9", "space_group": "Pbam", "property": "relaxed structure and ground state", "method": {"name": "AM05", "program": "VASP 6.6.1", "in_general": "The crystal is relaxed with density functional theory in VASP, a plane-wave PAW code, using AM05, a GGA functional, with spin. DFT starts from a learned potential's guess (PET-MAD or PET-OMat) where that lies near the starting structure, and from the starting structure too where the guess goes far. A few collinear magnetic orders are tried wherever a moment survives, and the relaxation keeps the starting symmetry unless such an order lowers it. All this is at 0 K, for perfectly ordered crystals, without zero-point energy, spin–orbit coupling, a Hubbard U or long-range dispersion forces. VASP gives the energies, forces and stresses, and our own optimiser moves the atoms and the cell, with the stress corrected for the finite cutoff.", "caveats": ["Spin–orbit coupling, which is left out, may narrow this gap. In our tests on 266 insulators with bismuth, pooled over methods from PBE and r²SCAN to hybrids and G₀W₀, it took 0.45 eV off the gap in the median, and up to 1.7."]}, "values": {"volume_Å3_per_atom": 13.18, "density_g_per_cm3": 7.06, "band_gap_eV": 2.99, "least_direct_gap_eV": 3.03, "magnetic_order": "none"}, "structure": {"cell": {"a": 7.957, "b": 8.368, "c": 5.937}, "sites": [["Bi", "4g", 0.176, 0.3263, 0], ["Ga", "4e", 0, 0, 0.2582], ["Ga", "4h", 0.1482, 0.6632, 0.5], ["O", "2d", 0, 0.5, 0.5], ["O", "4g", 0.1497, 0.0652, 0], ["O", "4h", 0.1323, 0.0921, 0.5], ["O", "8i", 0.1272, 0.7912, 0.2425]], "relaxed_in": "AM05", "starting_structure": "a measured one from the Crystallography Open Database", "before_relaxation": {"space_group": "Pbam", "cell": {"a": 7.93, "b": 8.305, "c": 5.898}, "sites": [["Bi", "4g", 0.1744, 0.3284, 0], ["Ga", "4e", 0, 0, 0.2588], ["Ga", "4h", 0.1482, 0.6622, 0.5], ["O", "2d", 0, 0.5, 0.5], ["O", "4g", 0.1471, 0.0722, 0], ["O", "4h", 0.1341, 0.0935, 0.5], ["O", "8i", 0.1305, 0.7922, 0.2432]]}}, "measured": ["Measured at 300 K: a = 7.930 Å, b = 8.305 Å and c = 5.898 Å (Liu et al., Inorganic Chemistry, 2015; COD 4342602). The relaxed volume is 1.8% larger. In the measured cell, the relaxed fractional coordinates put every atom within 0.07 Å of its measured place."], "notes_on_the_results": {"notes": ["Relaxed Bi₂Ga₄O₉: space group Pbam, 30 atoms in the primitive cell, 13.18 Å³ per atom, 7.06 g/cm³", "Neighbours: Bi has 6 O (4 at 2.15 to 2.43 and 2 at 2.98 Å). Ga1 has 6 O (2 at 1.94 and 4 at 2.02 Å) [GaO₆ octahedron, angles 81 to 98°]. Ga2 has 4 O (1 at 1.80, 1 at 1.85 and 2 at 1.87 Å) [GaO₄ tetrahedron, angles 106 to 112°]. O1 has 2 Ga at 1.80 Å (180° apart). O2 has 2 Ga at 2.02 Å and 2 Bi at 2.19 and 2.43 Å. O3 has 3 Ga (1 at 1.85 and 2 at 1.94 Å). O4 has 2 Ga at 1.87 and 2.02 Å and 2 Bi at 2.15 and 2.98 Å. The shortest Ga–Ga distance is 2.87 Å and Bi–Ga 3.33 Å.", "Elemental O couldn't be calculated in AM05, so there is no formation energy.", "Magnetism: no moments survive from a start with parallel spins.", "Band gap (AM05): 2.99 eV, indirect, from a point near k = (0, 0.22, 0) to the zone-boundary point k = (0, 0, 0.5). The least direct gap is 3.03 eV, at the zone-boundary point k = (0, 0, 0.5). Spin–orbit coupling, which is left out, may narrow this gap. In our tests on 266 insulators with bismuth, pooled over methods from PBE and r²SCAN to hybrids and G₀W₀, it took 0.45 eV off the gap in the median, and up to 1.7. Here k is in the reciprocal axes of the conventional cell."]}, "run_times": {"this_calculation": ["VASP, AM05 single point, 2 runs (30 atoms): 2.6 min (48 k-points) and 4.0 min (3×3×3 k-mesh, spin-polarised, light settings) on 32 vCPUs (AMD EPYC).", "The learned potential PET-OMat, finite-difference Hessian to precondition DFT's relaxation (30 atoms): 12 s on 4 vCPUs (AMD EPYC).", "VASP, AM05 relaxation (30 atoms, 3×3×3 k-mesh, 4 steps): 4.0 min on 32 vCPUs (AMD EPYC).", "VASP, AM05 single point with band energies (30 atoms, 24 k-points, bands at 91 k-points): 7.0 min on 32 vCPUs (AMD EPYC).", "Together these used 9.4 vCPU-hours."]}}